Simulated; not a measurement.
{"formula": "BH3Se", "space_group": "Pmc2_1", "property": "refractive index and optical absorption", "method": {"name": "r²SCAN+rVV10 by independent particles, moved to HSE06's gap, without excitons, local fields, phonons or spin–orbit coupling", "program": "dft", "known_error": "In our tests on 54 crystals with direct gaps over 1.2 eV, it missed the refractive index measured below the gap by 3% on average, while Abbe numbers were about a quarter too high, and absorption near the edge was often only half the measured."}, "notes": ["Local fields would lower the index and the absorption most for light polarised perpendicular to its chains.", "The remaining notes are on the crystal's structure and ground state.", "The gap in r²SCAN+rVV10 is typically 20 to 30% too narrow, by our tests."], "values": {"refractive_index_at_long_wavelengths": 1.89, "electronic_permittivity": 3.57, "refractive_index_at_589_nm": 1.93, "refractive_index_at_589_nm_by_polarisation": {"along a": 2.11, "along b": 1.79, "along c": 1.87}, "birefringence_at_long_wavelengths": 0.284, "birefringence_at_589_nm": 0.315, "abbe_number": 32, "onset_of_direct_absorption_at_1_per_μm_eV": 5.83, "onset_above_band_gap_eV": 0.37, "onset_of_direct_absorption_at_10_per_μm_eV": 6.07, "direct_absorption_at_589_nm_per_μm": 0, "efficiency_of_an_ideal_solar_cell_0.5_μm_thick_by_direct_absorption_percent": 0.0}, "structure": {"cell": {"a": 3.266, "b": 4.241, "c": 8.633}, "sites": [["B", "2a", 0, 0.1284, 0], ["H", "2a", 0, 0.1525, 0.4879], ["H", "2a", 0, 0.2808, 0.8829], ["H", "2b", 0.5, 0.0313, 0.244], ["Se", "2b", 0.5, 0.2851, 0.1279]], "relaxed_in": "r²SCAN+rVV10", "starting_structure": "a calculated one from the Alexandria database"}, "ground_state": {"method": "r²SCAN+rVV10", "program": "dft", "energy_above_hull_meV_per_atom": 0, "magnetic_order": "none"}, "notes_on_the_results": {"notes": ["Every transition is moved up by 0.82 eV, which makes the least direct gap 5.55 eV, as in HSE06. The band gap in HSE06 is 5.45 eV, and without phonons nothing is absorbed between the two.", "The transition across r²SCAN+rVV10's least direct gap, at Γ, is forbidden or nearly so: its Kane energy 2|p|²/m is under 0.01 eV. The first transition at that point whose mean Kane energy is 1 eV or more lies 0.40 eV higher.", "Some polarisation reaches 1 per μm at 5.75 eV, and at 5.93 eV all of them do, a spread of 0.17 eV. By axis, it is first reached at 5.93 eV along a, 5.75 eV along b and 5.78 eV along c.", "Up to 13 eV, the mean ε₂, smoothed by 0.1 eV, has 5 peaks, of which the lowest in energy and the most prominent are 5.6 at 6.5 eV, 6.0 at 8.0 eV, 6.2 at 9.3 eV and 6.1 at 10.2 eV.", "The onsets share the error of HSE06's gap. In our tests on crystals other than halides to which it gave 4 to 6 eV, HSE06 missed 14 measured band gaps by 0.4 eV on average, nearly always too narrow, and 28 edges of absorption by as much, either way."]}, "run_times": {"this_property": ["HSE06 single point with band energies (10 atoms, 64 k-points, bands at 3 k-points): 10 s on 16 vCPUs (AMD EPYC).", "r²SCAN+rVV10 single point with independent-particle optics (10 atoms, 140 k-points, 70-point k-mesh for the optics, 50 bands, k·p interpolation between the k-points): 16 s on 4 vCPUs (AMD EPYC).", "r²SCAN+rVV10 single point with independent-particle optics (10 atoms, 140 k-points, 1 k-point for the optics, 19 empty bands): 8 s on 4 vCPUs (AMD EPYC).", "Together these used 4.3 vCPU-minutes."]}}